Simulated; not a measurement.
{"formula": "Bi2O2BrCl", "space_group": "P4mm", "property": "effective masses", "method": {"name": "r²SCAN+rVV10 without spin–orbit coupling or phonons, as the bare bands' conductivity masses, averaged over each edge's carriers at 300 K", "program": "The DFT code and BoltzTraP2 26.3.1", "known_error": "Without spin–orbit coupling, masses in compounds of Tl, Pb, Bi, Po or At can be far off, and in our tests on two lead chalcogenides were about four times the measured ones or more."}, "notes": ["A carrier's mass is the harmonic mean over directions.", "The distance to the next band is the least at one k-point, among the states within 0.1 eV of the edge.", "Spin–orbit coupling on its heavy atoms can change the masses markedly.", "Coordinates of k are in the reciprocal axes of the conventional cell.", "The remaining notes are on the crystal's structure and ground state.", "Without spin–orbit coupling, a wide gap in r²SCAN+rVV10 of an oxide of Bi is typically within about 10% of the measured edge of absorption.", "With spin–orbit coupling a gap in r²SCAN+rVV10 is usually too narrow, so it needn't be nearer the real one than the gap without."], "values": {"electron_mass_mₑ": 0.37, "electron_masses_by_direction_mₑ": {"in the ab plane": 0.29, "along c": 0.85}, "electron_density_of_states_mass_mₑ": 0.41, "effective_density_of_conduction_states_at_300_K_per_cm3": 6.6e+18, "conduction_bottom_at": "Z", "distance_to_the_next_conduction_band_eV": 0.44, "hole_mass_mₑ": 1.8, "hole_masses_by_direction_mₑ": {"in the ab plane": 1.3, "along c": 12}, "hole_density_of_states_mass_mₑ": 5.5, "effective_density_of_valence_states_at_300_K_per_cm3": 3.2e+20, "valence_top_at": "near k = (0.42, 0, 0.5)", "distance_to_the_next_valence_band_eV": 0.16}, "structure": {"cell": {"a": 3.902, "c": 7.766}, "sites": [["Bi", "1a", 0, 0, 0], ["Bi", "1b", 0.5, 0.5, 0.3218], ["O", "2c", 0.5, 0, 0.1616], ["Br", "1a", 0, 0, 0.5224], ["Cl", "1b", 0.5, 0.5, 0.8298]], "relaxed_in": "r²SCAN+rVV10", "starting_structure": "a calculated one from the Materials Project"}, "ground_state": {"method": "r²SCAN+rVV10", "program": "dft", "energy_above_hull_meV_per_atom": 2, "magnetic_order": "none"}, "run_times": {"this_property": ["r²SCAN+rVV10 single point with band energies, 2 runs (6 atoms, 64 k-points): 11 s (bands at 56 k-points) and 20 s (bands at 77 k-points) on 4 vCPUs (Intel Xeon).", "r²SCAN+rVV10 single point with band energies, 4 runs (6 atoms, 64 k-points): from 5 s (bands at 320 k-points) to 11 s (bands at 255 k-points) on 16 vCPUs, summing to 32 s.", "BoltzTraP2, band interpolation and Boltzmann transport (6 atoms, 4 bands, 576 irreducible k-points): 25 s on 4 vCPUs (AMD EPYC).", "Together these used 12 vCPU-minutes."]}}